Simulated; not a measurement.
{"formula": "Ag2PO3F", "space_group": "C2/c", "property": "elastic stiffness", "method": {"name": "r²SCAN, from the stresses under strains of about 1% with the atoms relaxed, at 0 K", "program": "dft", "known_error": "In our tests of r²SCAN on semiconductors and insulators without moments, the bulk modulus was typically 6% from the measured one (167 crystals), and the shear modulus 4%, mostly too high (57)."}, "notes": ["The constants are the independent ones, in Voigt's notation, with x along a and y in the plane of a and b.", "The first three moduli are a polycrystal's, as Hill's means of Reuss's and Voigt's bounds, and they give the sound speeds and the Debye temperature. The hydrostatic bulk modulus is a single crystal's, in the limit of zero pressure. The minimum conductivity is Cahill's estimate of what vibrations alone would carry in the same solid fully disordered, at high temperature, and isn't the crystal's.", "An elastically stable crystal can still have unstable vibrations.", "The remaining notes are on the crystal's structure and ground state.", "r²SCAN puts Cu's and Ag's filled d levels too high, so such a compound's gap is typically 0.8 to 1.5 eV too narrow, and can close."], "values": {"bulk_modulus_GPa": 55.9, "shear_modulus_GPa": 9.7, "young_modulus_GPa": 27.5, "poisson_ratio": 0.42, "elastically_stable": true, "elastic_constants_GPa": {"C11": 84.9, "C12": 61.4, "C13": 46.9, "C22": 75.1, "C23": 41.3, "C33": 61.7, "C44": 7.3, "C55": 9.8, "C66": 12.1, "C15": 2.0, "C25": -0.7, "C35": 0.7, "C46": -4.4}, "density_g_per_cm3": 5.54, "hydrostatic_bulk_modulus_GPa": 53.9, "bulk_modulus_bounds_GPa": [53.9, 57.9], "shear_modulus_bounds_GPa": [8.8, 10.6], "universal_anisotropy_index": 1.1, "bulk_over_shear_modulus": 5.75, "young_moduli_along_x_y_z_GPa": [29.8, 28.7, 34.0], "linear_compressibilities_along_x_y_z_per_TPa": [1.06, 6.28, 11.2], "longitudinal_sound_speed_km_per_s": 3.52, "transverse_sound_speed_km_per_s": 1.32, "mean_sound_speed_km_per_s": 1.5, "debye_temperature_K": 188, "minimum_lattice_thermal_conductivity_W_per_m_K": 0.61}, "structure": {"cell": {"a": 9.35, "b": 5.446, "c": 14.825, "beta": 84.83}, "sites": [["Ag", "4a", 0, 0, 0], ["Ag", "4e", 0, 0.0336, 0.25], ["Ag", "8f", 0.1255, 0.4466, 0.6768], ["P", "8f", 0.1947, 0.4506, 0.883], ["O", "8f", 0.0802, 0.2547, 0.8751], ["O", "8f", 0.1539, 0.1491, 0.1146], ["O", "8f", 0.1839, 0.3364, 0.3176], ["F", "8f", 0.1571, 0.4339, 0.4805]], "relaxed_in": "r²SCAN", "starting_structure": "a measured one from the Crystallography Open Database"}, "ground_state": {"method": "r²SCAN", "program": "dft", "energy_above_hull_meV_per_atom": 4, "magnetic_order": "none"}, "run_times": {"this_property": ["r²SCAN relaxation in a fixed cell for the elastic constants, 9 runs (28 atoms, 48 k-points): from 9 s (1 step) to 40 s (6 steps) on 16 vCPUs (AMD EPYC), summing to 4.4 min."]}}